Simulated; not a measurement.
{"formula": "Y5Co2Sn", "space_group": "I4/mcm", "property": "Bader charges", "method": {"name": "r²SCAN, with Bader's analysis of the density", "program": "our DFT code", "known_error": "In our tests on over 100 crystals, our DFT code's and VASP's mean charges of an element differed by 0.01 e in the median, and by about 0.3 e at most, in perchlorates, where our DFT code's match a calculation with all the electrons."}, "notes": ["Sites are numbered by element in the order of the structure's list, and are given only where an element's atoms differ by 0.05 e or more.", "A Bader charge is not an oxidation state: in a salt it's usually smaller, and in an alloy it also counts how the atoms share the space.", "Our own script averages the atoms' charges, and gives any maximum of the density on a bond between two like atoms of a non-metal or metalloid to those atoms.", "Electrons between the atoms, as in an electride, count as an atom's unless the density has a maximum there.", "The values leave out spin–orbit coupling.", "The remaining notes are on the crystal's structure and ground state.", "r²SCAN puts the magnetic metals Cr, Fe and Co too low in energy beside many of their compounds, so one that has been made can seem unstable, most of all where that element is among its competing phases.", "r²SCAN can give a metal moments that are too large, or that the real one lacks, and can choose the wrong order."], "caution": "The crystal's structure or ground state is in some doubt; see the notes after the results.", "values": {"mean_charges_e": {"Y": 1.33, "Co": -2.06, "Sn": -2.52}, "charges_of_unlike_sites_e": {"Y1": 1.24, "Y2": 1.35}, "mean_basin_volumes_Å3": {"Y": 19.8, "Co": 28.7, "Sn": 46.0}}, "structure": {"cell": {"a": 7.588, "c": 14.067}, "sites": [["Y", "4c", 0, 0, 0], ["Y", "16l", 0.1676, 0.6676, 0.1355], ["Co", "8h", 0.3944, 0.8944, 0], ["Sn", "4a", 0, 0, 0.25]], "relaxed_in": "r²SCAN", "starting_structure": "a calculated one from the Alexandria database"}, "ground_state": {"method": "r²SCAN", "program": "our DFT code", "energy_above_hull_meV_per_atom": 41, "magnetic_order": "antiferromagnetic"}, "notes_on_the_results": {"notes": ["The remaining notes are on the crystal's structure and ground state.", "In its magnetic order, a distortion strains the crystal by up to 0.5%, which is averaged out in the structure that is given."]}, "run_times": {"this_property": ["Our DFT code, r²SCAN single point with Bader charges (32 atoms, 128 k-points, spin-polarised): 5.0 min on 16 vCPUs (Intel Xeon)."]}}